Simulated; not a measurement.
{"formula": "Na2U2HfS6", "space_group": "C2/m", "property": "Bader charges", "method": {"name": "r²SCAN, with Bader's analysis of the density", "program": "our DFT code", "known_error": "In our tests on over 100 crystals, our DFT code's and VASP's mean charges of an element differed by 0.01 e in the median, and by about 0.3 e at most, in perchlorates, where our DFT code's match a calculation with all the electrons."}, "notes": ["A Bader charge is not an oxidation state: in a salt it's usually smaller, and in an alloy it also counts how the atoms share the space.", "Our own script averages the atoms' charges, and gives any maximum of the density on a bond between two like atoms of a non-metal or metalloid to those atoms.", "Electrons between the atoms, as in an electride, count as an atom's unless the density has a maximum there.", "The values leave out spin–orbit coupling.", "The remaining notes are on the crystal's structure and ground state.", "A partly filled 5f shell has several states in r²SCAN, and a calculation can end in one that is up to 0.1 eV per atom above the lowest, with another gap and another ranking of the magnetic orders.", "The ground state's moments on uranium are the spins alone, without the orbital moments that spin–orbit coupling brings. The real moments on uranium, and their order, may be quite different, or they may vanish.", "r²SCAN puts the filled 5f levels of uranium too high and the empty ones too low, which can close a gap, and then makes its magnetic order unreliable.", "r²SCAN can give a metal moments that are too large, or that the real one lacks, and can choose the wrong order."], "caution": "The crystal's structure or ground state is in some doubt; see the notes after the results.", "structure": {"cell": {"a": 6.891, "b": 11.728, "c": 7.06, "beta": 108.6}, "sites": [["Na", "4g", 0, 0.1681, 0], ["U", "4h", 0, 0.3355, 0.5], ["Hf", "2c", 0, 0, 0.5], ["S", "4i", 0.2299, 0, 0.2768], ["S", "8j", 0.2279, 0.1571, 0.7221]], "relaxed_in": "r²SCAN", "starting_structure": "a calculated one from the Alexandria database"}, "values": {"mean_charges_e": {"Na": 0.87, "U": 1.94, "Hf": 2.19, "S": -1.3}, "mean_basin_volumes_Å3": {"Na": 9.6, "U": 20.9, "Hf": 12.8, "S": 32.4}}, "ground_state": {"method": "r²SCAN", "program": "our DFT code", "energy_above_hull_meV_per_atom": 57, "magnetic_order": "ferromagnetic", "kind_of_order_is_decided_in_this_method": false}, "notes_on_the_results": {"notes": ["The remaining notes are on the crystal's structure and ground state.", "The magnetic order is undecided, since an order that lay near or below parallel spins in rougher runs has no final run on this structure.", "The ground state's bands, in r²SCAN, touch or overlap only slightly, and that functional can close a real gap."]}, "run_times": {"this_property": ["Our DFT code, r²SCAN single point with Bader charges, with its SCF unconverged (22 atoms, 192 k-points, spin-polarised): 6.9 min on 16 vCPUs (AMD EPYC).", "Our DFT code, r²SCAN single point with Bader charges (22 atoms, 192 k-points, spin-polarised): 15 min on 32 vCPUs (AMD EPYC).", "Together these used 9.6 vCPU-hours."]}}